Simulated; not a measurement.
{"formula": "NaTl2GaBr4", "space_group": "P2/m", "property": "Bader charges", "method": {"name": "r²SCAN+rVV10, with Bader's analysis of the density", "program": "our DFT code", "known_error": "In our tests on over 100 crystals, our DFT code's and VASP's mean charges of an element differed by 0.01 e in the median, and by about 0.3 e at most, in perchlorates, where our DFT code's match a calculation with all the electrons."}, "notes": ["A Bader charge is not an oxidation state: in a salt it's usually smaller, and in an alloy it also counts how the atoms share the space.", "Our own script averages the atoms' charges, and gives any maximum of the density on a bond between two like atoms of a non-metal or metalloid to those atoms.", "The values leave out spin–orbit coupling.", "The remaining notes are on the crystal's structure and ground state.", "Without spin–orbit coupling, the gap in r²SCAN+rVV10 of a halide of Tl or Pb is typically about 10% too narrow.", "With spin–orbit coupling a gap in r²SCAN+rVV10 is usually too narrow, so it needn't be nearer the real one than the gap without."], "structure": {"cell": {"a": 7.693, "b": 4.405, "c": 7.895, "beta": 108.61}, "sites": [["Na", "1a", 0, 0, 0], ["Tl", "1f", 0, 0.5, 0.5], ["Tl", "1g", 0.5, 0, 0.5], ["Ga", "1e", 0.5, 0.5, 0], ["Br", "2m", 0.2499, 0, 0.7754], ["Br", "2n", 0.2325, 0.5, 0.2204]], "relaxed_in": "r²SCAN+rVV10", "starting_structure": "a calculated one from the Alexandria database"}, "values": {"mean_charges_e": {"Na": 0.88, "Tl": 0.66, "Ga": 0.66, "Br": -0.72}, "mean_basin_volumes_Å3": {"Na": 10.0, "Tl": 32.2, "Ga": 23.6, "Br": 38.9}}, "ground_state": {"method": "r²SCAN+rVV10", "program": "our DFT code", "energy_above_hull_meV_per_atom": 85, "magnetic_order": "none"}, "run_times": {"this_property": ["Our DFT code, r²SCAN+rVV10 single point with Bader charges (8 atoms, 144 k-points): 34 s on 4 vCPUs (Intel Xeon)."]}}